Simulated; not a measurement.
{"formula": "VPd4Ag", "space_group": "Pmmm", "property": "magnetic ground state among collinear orders", "method": {"name": "r²SCAN", "program": "dft", "known_error": "On metals of V to Ni other than oxides and halides in our tests, it told rightly whether a magnet has a net moment or is an antiferromagnet in 82 of 96, made strong magnets' net moments 14% too large on average, and gave moments to 13 of 22 that have no magnetic order. Its competing phases and elements may have used any of our builds. Put on one zero, their energies agreed within 0.13 meV per atom in nine of ten, but about one magnetic run in fifty ended in another state."}, "notes": ["The moments are spins alone, and a site's is that within a sphere whose radius is about 0.4 of its atom's shortest bond.", "A label such as Pd1 counts that element's sites, in the structure's order.", "Plain r²SCAN's moments in the antiferromagnetic metals that we tested were about right where the measured ones are large, but 1 to 2 μB too high where those are about 2 μB or less. Plain r²SCAN also gives moments, small or large, to many metals that have no magnetic order."], "caution": "Some of these results are doubtful; see the notes after them.", "values": {"magnetic_order": "antiferromagnetic", "kind_of_order_is_decided_in_this_method": true, "net_moment_μB_per_formula_unit": 0.0, "site_moments_μB": {"V": [1.55, -1.55], "Pd1": [0.06, -0.06]}, "list_of_orders": [{"order": "the ground state's order (spins opposed in all of the V–V pairs at 2.80 Å, all at 3.86 Å and none at 8.34 Å)", "energy_meV_per_magnetic_atom": -90}, {"order": "spins opposed in all of the V–V pairs at 2.80 Å, all at 3.86 Å and half at 8.34 Å", "energy_meV_per_magnetic_atom": -88}, {"order": "spins opposed in all of the V–V pairs at 2.80 Å, all at 3.86 Å and all at 8.34 Å", "energy_meV_per_magnetic_atom": -85}, {"order": "spins opposed in all of the V–V pairs at 2.80 Å, none at 3.86 Å and all at 8.34 Å", "energy_meV_per_magnetic_atom": -81}, {"order": "parallel spins", "energy_meV_per_magnetic_atom": 0}]}, "structure": {"cell": {"a": 2.774, "b": 3.916, "c": 8.306}, "sites": [["V", "1a", 0, 0, 0], ["Pd", "2q", 0, 0, 0.3224], ["Pd", "2t", 0.5, 0.5, 0.1589], ["Ag", "1h", 0.5, 0.5, 0.5]], "relaxed_in": "r²SCAN", "starting_structure": "a calculated one from the Alexandria database"}, "ground_state": {"method": "r²SCAN", "program": "dft", "energy_above_hull_meV_per_atom": 31}, "notes_on_the_results": {"notes": ["By their coarse meshes of k-points, the list's energies can be several meV off.", "Spins are opposed in all of the V–V pairs at 2.77 Å and in all at 3.92 Å. The spins form alternating (110) layers, 2.3 Å apart.", "This is the lowest state found from 14 collinear starts. The list's distances and energies, per V, are from rougher runs with fewer k-points, on the structure relaxed from parallel spins. With the two compared states relaxed and with the full k-points, this state lies 95 meV per V below parallel spins. The list leaves out further states, from −70 up."]}}